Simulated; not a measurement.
{"formula": "Bi3AsTe3", "space_group": "P2_1/m", "property": "lattice thermal conductivity", "of": {"temperature_K": 300}, "method": {"name": "harmonic phonons by finite displacements in r²SCAN+rVV10", "program": "Our DFT code for the forces and phonopy 4.13 for the interpolation, with our own scripts for the force constants and sums", "known_error": "In our tests of r²SCAN, 11 of 136 crystals with a measured structure had an imaginary mode, and in 7 crystals whose lowest mode was at 20i to 73i cm⁻¹, VASP's lay within 9 cm⁻¹ of it."}, "notes": ["The vibrations are calculated without spin–orbit coupling, which can shift them with such heavy atoms.", "The remaining notes are on the crystal's structure and ground state.", "Without spin–orbit coupling, the gap in r²SCAN+rVV10 of a compound of Pb, Bi or Po can be far wider than the real one, as it is in PbTe and Bi₂Te₃.", "With spin–orbit coupling a gap in r²SCAN+rVV10 is usually too narrow, so it needn't be nearer the real one than the gap without."], "caution": "Some of these results are doubtful; see the notes after them.", "values": {"conductivity_W_per_m_K": null}, "structure": {"cell": {"a": 8.811, "b": 4.335, "c": 12.25, "beta": 90.6}, "sites": [["Bi", "2e", 0.0887, 0.25, 0.372], ["Bi", "2e", 0.1245, 0.25, 0.8703], ["Bi", "2e", 0.6139, 0.25, 0.3596], ["As", "2e", 0.1251, 0.25, 0.6265], ["Te", "2e", 0.1377, 0.25, 0.1291], ["Te", "2e", 0.6235, 0.25, 0.1186], ["Te", "2e", 0.6249, 0.25, 0.6332]], "relaxed_in": "r²SCAN+rVV10", "starting_structure": "a calculated one from the Alexandria database"}, "ground_state": {"method": "r²SCAN+rVV10", "program": "our DFT code", "energy_above_hull_meV_per_atom": 73, "magnetic_order": "none"}, "notes_on_the_results": {"notes": ["No conductivity was calculated, since the Boltzmann equation needs every phonon to be real.", "There are imaginary modes at 2 of the 8 wavevectors that were calculated. The lowest calculated mode is 44i cm⁻¹ at Γ. It has 53% of its kinetic energy on Bi, 26% on Te and 21% on As, and moves the atoms mostly along c. As moves furthest. So the crystal would distort at 0 K, unless zero-point motion prevents it. Heat can make such a structure stable, which harmonic phonons can't show.", "The remaining notes are on the crystal's structure and ground state.", "The crystal's strongest bonds, judged by their lengths, formed layers before its relaxation, and now form a three-dimensional network.", "Spin–orbit coupling takes the ground state's density of states at the Fermi level from 0.00 to 0.10 per eV per atom."]}, "run_times": {"this_property": ["Our DFT code, r²SCAN+rVV10 single point, 120 runs: from 17 s (14 atoms, 128 k-points) to 2.6 min (28 atoms, 64 k-points) on 16 vCPUs (AMD EPYC), summing to 3.1 h.", "Our DFT code, r²SCAN DFPT permittivity and Born charges with their ground state (14 atoms, 84 k-points, 700-point k-mesh for the density and further k-points of its own for the field's response): 9.6 min on 32 vCPUs (AMD EPYC).", "phonopy, phonon spectrum and thermal properties from given force constants (14 atoms): 8 s on 4 vCPUs (Intel Xeon).", "phonopy, phonon density of states from given force constants (14 atoms): 2 s on 4 vCPUs (Intel Xeon).", "Together these used 55 vCPU-hours."]}}